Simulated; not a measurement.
{"formula": "Sc2NbRu5Si2", "space_group": "P4/mbm", "property": "plasma frequency and Fermi velocity", "method": {"name": "r²SCAN", "program": "The DFT code and BoltzTraP2 26.3.1", "known_error": "In our tests on 28 metals, its plasma frequencies missed the measured ones by 13% in the median and were mostly too high, most of all in the magnets Fe and FeSn, at 1.7 and 2.6 times the measured."}, "notes": ["BoltzTraP2 interpolated the bands from 1148 irreducible k-points. The sums over the Fermi surface are at 300 K, without spin–orbit coupling. The plasma frequency is Drude's, unscreened. All electrons are taken to have one mean free path λ, which isn't calculated. Correlations that make electrons heavier are left out."], "structure": {"cell": {"a": 9.791, "c": 3.183}, "sites": [["Sc", "4g", 0.1724, 0.6724, 0], ["Nb", "2a", 0, 0, 0], ["Ru", "2c", 0, 0.5, 0.5], ["Ru", "8j", 0.0694, 0.2069, 0.5], ["Si", "4g", 0.3728, 0.8728, 0]], "relaxed_in": "r²SCAN", "starting_structure": "a calculated one from the Alexandria database"}, "values": {"plasma_frequency_eV": 2.65, "rms_fermi_velocity_1e5_m_per_s": 3.3, "resistivity_times_mean_free_path_1e-16_ohm_m2": 24.9, "lowest_plasma_frequency_eV": 2.04, "highest_plasma_frequency_eV": 3.57, "resistivity_times_mean_free_path_along_best_axis_1e-16_ohm_m2": 14.3, "resistivity_times_mean_free_path_along_worst_axis_1e-16_ohm_m2": 39.9}, "ground_state": {"method": "r²SCAN", "program": "dft", "energy_above_hull_meV_per_atom": 0, "magnetic_order": "none"}, "notes_on_the_results": {"notes": ["The plasma frequency is 2.04 eV in the ab plane and 3.57 along c, with a root mean square of 2.65. On their own k-mesh, these sums have 0.38 states per eV and atom at the Fermi level.", "The resistivity times λ is 39.9 × 10⁻¹⁶ Ω m² in the ab plane and 14.3 along c, with a harmonic mean of 24.9."]}, "run_times": {"this_property": ["r²SCAN single point with band energies, 10 runs (20 atoms, 144 k-points): from 10 s (bands at 42 k-points) to 56 s (bands at 574 k-points) on 16 vCPUs (AMD EPYC), summing to 6.6 min.", "BoltzTraP2, band interpolation and Boltzmann transport, 5 runs (20 atoms, 10 bands): from 4 s (42 irreducible k-points) to 11 s (1,148 irreducible k-points) on 4 vCPUs, summing to 27 s.", "Together these used 1.8 vCPU-hours."]}}